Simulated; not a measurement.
{"material": "amorphous Ti₀.₆Ba₀.₄O₁.₆ on 4H-SiC", "family": "amorphous insulators on GaN and silicon carbide", "design": {"channel": "4H-SiC", "host": "Ti", "guest": "Ba", "share": 0.4, "nitrogen": 0}, "what": "one periodic stack of amorphous Ti₀.₆Ba₀.₄O₁.₆ and 4H-SiC(0001), with two interfaces", "formula": "Ba14Ti21C120H24O68Si120", "method": "Quenched from the melt with the learned potential PET-MAD, and partly relaxed in r²SCAN with the channel's inner planes held. The barriers use this stack's line-up, HSE06 edges for the channel, and dielectric-dependent PBE0 edges for the vibrating glass. The channel is two mirrored halves, whose backs are capped with hydrogen and face each other across a gap.", "check_against_measurements": {"summary": "Barriers for holes were compared with 18 photoemission values from three groups, mostly of simple oxides on GaN. A change of insulator within one group's values was 0.63 eV off, against 1.03 eV for predicting no change, but among the metal oxides alone it was hardly better than predicting no change. Barriers for electrons failed the same check (1.6 eV off, no better than no change), and oxynitrides, the interface's own dipole and the other properties are unchecked.", "properties": {"barrier for holes": {"bar": "missed, with an error in a change of 0.63 eV, where 0.5 was allowed and predicting no change gives 1.03", "least_change_taken_as_resolved": "0.65 eV"}}, "failed": {"barrier for electrons": "an error in a change of 1.63 eV, against a bar of 0.50 and 1.60 for predicting no change"}}, "known_limit": "Against 12 measured cases on GaN and SiC, ten of this method's conduction edges were within about 0.8 eV, as often high as low. MgO's was about 3 eV too low, and that of an oxide of Al and Ti 1.5 eV too high. So a change in the barrier for electrons between insulators was no better than predicting none.", "caveats": ["By our own rule, a cell is partly crystallised if its cations' strongest Bragg peak is over half a perfect crystal's. Glassy ones have 0.15 to 0.4 of it, and some lie between.", "The hybrid's gaps of these glasses can miss those of real films by about 2 eV either way. Silica's is 9.9 eV against a measured 8.9 (Afanas'ev and Stesmans, 2000), and MgO's barriers on GaN are 2.3 eV for holes and 0.1 for electrons, against a measured 1.2 and 2.8 (Supardan and colleagues, 2019)."], "quench_ps": 13.8, "partly_crystallised": false, "strongest_bragg_peak_of_the_cations": 0.267, "barriers_ev": {"electrons": -0.1, "holes": 2.675}, "r2scan_gap_at_one_k_point_ev": 1.748, "largest_force_left_ev_angstrom": 0.479, "structure_from_learned_potential": {"lattice_angstrom": [[9.228, 5.328, 0.0], [-9.228, 5.328, 0.0], [0.0, 0.0, 45.735]], "sites_fractional": [["Si", 0.9961, 0.5026, 0.6001], ["Si", 0.1644, 0.8373, 0.5993], ["Si", 0.9996, 0.0013, 0.5995], ["Si", 0.1645, 0.3369, 0.5992], ["Si", 0.3299, 0.6712, 0.599], ["Si", 0.328, 0.1724, 0.6016], ["Si", 0.4965, 0.5035, 0.5983], ["Si", 0.6629, 0.8335, 0.6015], ["Si", 0.502, 0.0076, 0.5999], ["Si", 0.6657, 0.333, 0.5992], ["Si", 0.8326, 0.6677, 0.5976], ["Si", 0.8351, 0.1716, 0.5984], ["C", 0.1647, 0.6703, 0.5858], ["C", 0.3332, 0.0059, 0.587], ["C", 0.1638, 0.1688, 0.5856], ["C", 0.3314, 0.5045, 0.5851], ["C", 0.4994, 0.8377, 0.5865], ["C", 0.4977, 0.3354, 0.5867], ["C", 0.6652, 0.6696, 0.5858], ["C", 0.8308, 0.0002, 0.587], ["C", 0.6674, 0.1691, 0.5847], ["C", 0.8295, 0.5002, 0.5851], ["C", 0.9985, 0.8352, 0.5846], ["C", 0.9994, 0.337, 0.5852], ["Si", 0.1663, 0.6672, 0.5444], ["Si", 0.3333, 0.0013, 0.5449], ["Si", 0.1662, 0.1667, 0.5445], ["Si", 0.3328, 0.5007, 0.5441], ["Si", 0.5001, 0.8343, 0.5447], ["Si", 0.4993, 0.3334, 0.5447], ["Si", 0.6663, 0.6674, 0.5443], ["Si", 0.8326, 0.9996, 0.5448], ["Si", 0.6668, 0.167, 0.5439], ["Si", 0.8326, 0.4997, 0.5441], ["Si", 0.0, 0.8337, 0.5439], ["Si", 0.9999, 0.334, 0.5442], ["C", 0.1667, 0.5, 0.5305], ["C", 0.3333, 0.8333, 0.5305], ["C", 0.1667, 1.0, 0.5305], ["C", 0.3333, 0.3333, 0.5305], ["C", 0.5, 0.6667, 0.5305], ["C", 0.5, 0.1667, 0.5305], ["C", 0.6667, 0.5, 0.5305], ["C", 0.8333, 0.8333, 0.5305], ["C", 0.6667, 1.0, 0.5305], ["C", 0.8333, 0.3333, 0.5305], ["C", 0.0, 0.6667, 0.5305], ["C", 0.0, 0.1667, 0.5305], ["Si", 0.1667, 0.5, 0.4891], ["Si", 0.3333, 0.8333, 0.4891], ["Si", 0.1667, 1.0, 0.4891], ["Si", 0.3333, 0.3333, 0.4891], ["Si", 0.5, 0.6667, 0.4891], ["Si", 0.5, 0.1667, 0.4891], ["Si", 0.6667, 0.5, 0.4891], ["Si", 0.8333, 0.8333, 0.4891], ["Si", 0.6667, 1.0, 0.4891], ["Si", 0.8333, 0.3333, 0.4891], ["Si", 0.0, 0.6667, 0.4891], ["Si", 0.0, 0.1667, 0.4891], ["C", 0.1667, 0.6667, 0.4753], ["C", 0.3333, 0.0, 0.4753], ["C", 0.1667, 0.1667, 0.4753], ["C", 0.3333, 0.5, 0.4753], ["C", 0.5, 0.8333, 0.4753], ["C", 0.5, 0.3333, 0.4753], ["C", 0.6667, 0.6667, 0.4753], ["C", 0.8333, 0.0, 0.4753], ["C", 0.6667, 0.1667, 0.4753], ["C", 0.8333, 0.5, 0.4753], ["C", 0.0, 0.8333, 0.4753], ["C", 0.0, 0.3333, 0.4753], ["Si", 0.1667, 0.6667, 0.434], ["Si", 0.3333, 0.0, 0.434], ["Si", 0.1667, 0.1667, 0.434], ["Si", 0.3333, 0.5, 0.434], ["Si", 0.5, 0.8333, 0.434], ["Si", 0.5, 0.3333, 0.434], ["Si", 0.6667, 0.6667, 0.434], ["Si", 0.8333, 0.0, 0.434], ["Si", 0.6667, 0.1667, 0.434], ["Si", 0.8333, 0.5, 0.434], ["Si", 0.0, 0.8333, 0.434], ["Si", 0.0, 0.3333, 0.434], ["C", 1.0, 0.5, 0.4204], ["C", 0.1667, 0.8333, 0.4204], ["C", 0.0, 0.0, 0.4204], ["C", 0.1667, 0.3333, 0.4204], ["C", 0.3333, 0.6667, 0.4204], ["C", 0.3333, 0.1667, 0.4204], ["C", 0.5, 0.5, 0.4204], ["C", 0.6667, 0.8333, 0.4204], ["C", 0.5, 1.0, 0.4204], ["C", 0.6667, 0.3333, 0.4204], ["C", 0.8333, 0.6667, 0.4204], ["C", 0.8333, 0.1667, 0.4204], ["Si", 1.0, 0.5, 0.379], ["Si", 0.1667, 0.8333, 0.379], ["Si", 0.0, 0.0, 0.379], ["Si", 0.1667, 0.3333, 0.379], ["Si", 0.3333, 0.6667, 0.379], ["Si", 0.3333, 0.1667, 0.379], ["Si", 0.5, 0.5, 0.379], ["Si", 0.6667, 0.8333, 0.379], ["Si", 0.5, 1.0, 0.379], ["Si", 0.6667, 0.3333, 0.379], ["Si", 0.8333, 0.6667, 0.379], ["Si", 0.8333, 0.1667, 0.379], ["C", 0.1667, 0.6667, 0.3652], ["C", 0.3333, 0.0, 0.3652], ["C", 0.1667, 0.1667, 0.3652], ["C", 0.3333, 0.5, 0.3652], ["C", 0.5, 0.8333, 0.3652], ["C", 0.5, 0.3333, 0.3652], ["C", 0.6667, 0.6667, 0.3652], ["C", 0.8333, 0.0, 0.3652], ["C", 0.6667, 0.1667, 0.3652], ["C", 0.8333, 0.5, 0.3652], ["C", 0.0, 0.8333, 0.3652], ["C", 0.0, 0.3333, 0.3652], ["H", 0.1667, 0.6667, 0.3418], ["H", 0.3333, 0.0, 0.3418], ["H", 0.1667, 0.1667, 0.3418], ["H", 0.3333, 0.5, 0.3418], ["H", 0.5, 0.8333, 0.3418], ["H", 0.5, 0.3333, 0.3418], ["H", 0.6667, 0.6667, 0.3418], ["H", 0.8333, 0.0, 0.3418], ["H", 0.6667, 0.1667, 0.3418], ["H", 0.8333, 0.5, 0.3418], ["H", 0.0, 0.8333, 0.3418], ["H", 0.0, 0.3333, 0.3418], ["Si", 0.0059, 0.4978, 0.0005], ["Si", 0.1659, 0.8305, 0.0003], ["Si", 0.0041, 0.0018, 0.9991], ["Si", 0.1682, 0.3313, 0.9984], ["Si", 0.3323, 0.665, 0.0007], ["Si", 0.3495, 0.1658, 0.9987], ["Si", 0.5024, 0.5009, 0.9995], ["Si", 0.6649, 0.826, 0.997], ["Si", 0.4958, 0.9899, 0.0024], ["Si", 0.6719, 0.3436, 0.0026], ["Si", 0.8415, 0.6719, 0.9988], ["Si", 0.8272, 0.167, 0.9988], ["C", 0.1677, 0.6662, 0.0145], ["C", 0.3328, 0.9951, 0.0144], ["C", 0.1747, 0.1669, 0.0114], ["C", 0.333, 0.4982, 0.0134], ["C", 0.5023, 0.8279, 0.0139], ["C", 0.5029, 0.3367, 0.0146], ["C", 0.6711, 0.6667, 0.0128], ["C", 0.8322, 0.9992, 0.0109], ["C", 0.6623, 0.1665, 0.0138], ["C", 0.8415, 0.5054, 0.0139], ["C", 0.003, 0.8369, 0.014], ["C", 0.999, 0.3275, 0.0134], ["Si", 0.1667, 0.6667, 0.0553], ["Si", 0.3328, 0.9992, 0.0553], ["Si", 0.1684, 0.1668, 0.0541], ["Si", 0.3331, 0.4995, 0.0547], ["Si", 0.5007, 0.8319, 0.0551], ["Si", 0.5, 0.334, 0.0553], ["Si", 0.6676, 0.667, 0.0544], ["Si", 0.8329, 0.9996, 0.0539], ["Si", 0.666, 0.1668, 0.0552], ["Si", 0.835, 0.5016, 0.0551], ["Si", 0.0003, 0.834, 0.055], ["Si", 0.9998, 0.3319, 0.0547], ["C", 0.1667, 0.5, 0.0687], ["C", 0.3333, 0.8333, 0.0687], ["C", 0.1667, 1.0, 0.0687], ["C", 0.3333, 0.3333, 0.0687], ["C", 0.5, 0.6667, 0.0687], ["C", 0.5, 0.1667, 0.0687], ["C", 0.6667, 0.5, 0.0687], ["C", 0.8333, 0.8333, 0.0687], ["C", 0.6667, 1.0, 0.0687], ["C", 0.8333, 0.3333, 0.0687], ["C", 0.0, 0.6667, 0.0687], ["C", 0.0, 0.1667, 0.0687], ["Si", 0.1667, 0.5, 0.1101], ["Si", 0.3333, 0.8333, 0.1101], ["Si", 0.1667, 1.0, 0.1101], ["Si", 0.3333, 0.3333, 0.1101], ["Si", 0.5, 0.6667, 0.1101], ["Si", 0.5, 0.1667, 0.1101], ["Si", 0.6667, 0.5, 0.1101], ["Si", 0.8333, 0.8333, 0.1101], ["Si", 0.6667, 1.0, 0.1101], ["Si", 0.8333, 0.3333, 0.1101], ["Si", 0.0, 0.6667, 0.1101], ["Si", 0.0, 0.1667, 0.1101], ["C", 0.1667, 0.6667, 0.1239], ["C", 0.3333, 0.0, 0.1239], ["C", 0.1667, 0.1667, 0.1239], ["C", 0.3333, 0.5, 0.1239], ["C", 0.5, 0.8333, 0.1239], ["C", 0.5, 0.3333, 0.1239], ["C", 0.6667, 0.6667, 0.1239], ["C", 0.8333, 0.0, 0.1239], ["C", 0.6667, 0.1667, 0.1239], ["C", 0.8333, 0.5, 0.1239], ["C", 0.0, 0.8333, 0.1239], ["C", 0.0, 0.3333, 0.1239], ["Si", 0.1667, 0.6667, 0.1652], ["Si", 0.3333, 0.0, 0.1652], ["Si", 0.1667, 0.1667, 0.1652], ["Si", 0.3333, 0.5, 0.1652], ["Si", 0.5, 0.8333, 0.1652], ["Si", 0.5, 0.3333, 0.1652], ["Si", 0.6667, 0.6667, 0.1652], ["Si", 0.8333, 0.0, 0.1652], ["Si", 0.6667, 0.1667, 0.1652], ["Si", 0.8333, 0.5, 0.1652], ["Si", 0.0, 0.8333, 0.1652], ["Si", 0.0, 0.3333, 0.1652], ["C", 1.0, 0.5, 0.1788], ["C", 0.1667, 0.8333, 0.1788], ["C", 0.0, 0.0, 0.1788], ["C", 0.1667, 0.3333, 0.1788], ["C", 0.3333, 0.6667, 0.1788], ["C", 0.3333, 0.1667, 0.1788], ["C", 0.5, 0.5, 0.1788], ["C", 0.6667, 0.8333, 0.1788], ["C", 0.5, 1.0, 0.1788], ["C", 0.6667, 0.3333, 0.1788], ["C", 0.8333, 0.6667, 0.1788], ["C", 0.8333, 0.1667, 0.1788], ["Si", 1.0, 0.5, 0.2202], ["Si", 0.1667, 0.8333, 0.2202], ["Si", 0.0, 0.0, 0.2202], ["Si", 0.1667, 0.3333, 0.2202], ["Si", 0.3333, 0.6667, 0.2202], ["Si", 0.3333, 0.1667, 0.2202], ["Si", 0.5, 0.5, 0.2202], ["Si", 0.6667, 0.8333, 0.2202], ["Si", 0.5, 1.0, 0.2202], ["Si", 0.6667, 0.3333, 0.2202], ["Si", 0.8333, 0.6667, 0.2202], ["Si", 0.8333, 0.1667, 0.2202], ["C", 0.1667, 0.6667, 0.234], ["C", 0.3333, 0.0, 0.234], ["C", 0.1667, 0.1667, 0.234], ["C", 0.3333, 0.5, 0.234], ["C", 0.5, 0.8333, 0.234], ["C", 0.5, 0.3333, 0.234], ["C", 0.6667, 0.6667, 0.234], ["C", 0.8333, 0.0, 0.234], ["C", 0.6667, 0.1667, 0.234], ["C", 0.8333, 0.5, 0.234], ["C", 0.0, 0.8333, 0.234], ["C", 0.0, 0.3333, 0.234], ["H", 0.1667, 0.6667, 0.2574], ["H", 0.3333, 0.0, 0.2574], ["H", 0.1667, 0.1667, 0.2574], ["H", 0.3333, 0.5, 0.2574], ["H", 0.5, 0.8333, 0.2574], ["H", 0.5, 0.3333, 0.2574], ["H", 0.6667, 0.6667, 0.2574], ["H", 0.8333, 0.0, 0.2574], ["H", 0.6667, 0.1667, 0.2574], ["H", 0.8333, 0.5, 0.2574], ["H", 0.0, 0.8333, 0.2574], ["H", 0.0, 0.3333, 0.2574], ["O", 0.7341, 0.2951, 0.6923], ["Ti", 0.7446, 0.6692, 0.8807], ["Ba", 0.3363, 0.2788, 0.9223], ["O", 0.683, 0.3541, 0.9665], ["O", 0.3907, 0.2886, 0.6913], ["O", 0.6428, 0.811, 0.6376], ["Ti", 0.8456, 0.9987, 0.8321], ["O", 0.1193, 0.2337, 0.7531], ["O", 0.0761, 0.2657, 0.8967], ["Ti", 0.1916, 0.5086, 0.9413], ["O", 0.4681, 0.0755, 0.7902], ["O", 0.8407, 0.6735, 0.6339], ["O", 0.6658, 0.3173, 0.635], ["O", 0.8398, 0.5819, 0.8699], ["Ti", 0.4274, 0.3795, 0.8387], ["O", 0.0542, 0.7492, 0.7532], ["O", 0.031, 0.1523, 0.8391], ["Ti", 0.7243, 0.8997, 0.6917], ["Ti", 0.1133, 0.6135, 0.7569], ["O", 0.3331, 0.4975, 0.6798], ["Ba", 0.0854, 0.5001, 0.6799], ["O", 0.7308, 0.3602, 0.807], ["Ba", 0.6847, 0.2748, 0.8603], ["O", 0.2436, 0.6236, 0.7336], ["O", 0.8248, 0.0096, 0.7251], ["O", 0.2561, 0.7429, 0.8551], ["O", 0.9523, 0.4363, 0.7451], ["O", 0.8462, 0.9909, 0.7914], ["Ba", 0.3991, 0.4945, 0.7365], ["Ti", 0.2683, 0.3012, 0.6659], ["O", 0.6278, 0.4025, 0.7506], ["O", 0.6319, 0.5415, 0.9111], ["O", 0.0653, 0.7861, 0.6877], ["O", 0.3767, 0.0046, 0.7349], ["O", 0.7203, 0.0458, 0.8453], ["O", 0.2884, 0.4322, 0.8472], ["O", 0.6857, 0.2012, 0.7545], ["O", 0.3213, 0.666, 0.9649], ["O", 0.1711, 0.3416, 0.6343], ["O", 0.1858, 0.9702, 0.9159], ["Ba", 0.9375, 0.2768, 0.7883], ["Ba", 0.8658, 0.5078, 0.9256], ["O", 0.3988, 0.1667, 0.9648], ["Ti", 0.0338, 0.8686, 0.9406], ["O", 0.6051, 0.7202, 0.7917], ["Ba", 0.344, 0.8445, 0.9198], ["Ti", 0.9829, 0.8254, 0.6546], ["O", 0.1526, 0.8445, 0.6349], ["O", 0.0076, 0.0001, 0.9622], ["O", 0.8441, 0.5671, 0.7147], ["O", 0.0467, 0.7493, 0.8224], ["Ti", 0.0296, 0.1198, 0.7227], ["O", 0.4013, 0.2346, 0.8613], ["Ti", 0.5563, 0.6429, 0.9314], ["Ba", 0.2017, 0.0239, 0.7745], ["O", 0.5051, 0.5055, 0.9642], ["Ti", 0.7692, 0.3786, 0.729], ["O", 0.7921, 0.1672, 0.9631], ["Ba", 0.1157, 0.9401, 0.8633], ["Ba", 0.7893, 0.6329, 0.8015], ["O", 0.8573, 0.832, 0.6851], ["Ti", 0.6909, 0.1695, 0.6565], ["Ti", 0.519, 0.0184, 0.7552], ["Ba", 0.6573, 0.4863, 0.673], ["O", 0.6513, 0.8077, 0.9609], ["O", 0.4465, 0.3283, 0.8001], ["O", 0.9052, 0.8045, 0.9084], ["O", 0.1673, 0.3364, 0.9624], ["O", 0.5197, 0.0307, 0.6357], ["O", 0.5571, 0.8712, 0.7513], ["O", 0.8229, 0.8361, 0.8497], ["Ti", 0.1072, 0.6279, 0.8331], ["O", 0.131, 0.5767, 0.9134], ["O", 0.9878, 0.5055, 0.6345], ["Ti", 0.0999, 0.3273, 0.8608], ["O", 0.3182, 0.1866, 0.6372], ["O", 0.5891, 0.547, 0.8489], ["O", 0.565, 0.7239, 0.6938], ["O", 0.3361, 0.6785, 0.6357], ["Ti", 0.9485, 0.7698, 0.721], ["Ti", 0.6106, 0.1675, 0.9529], ["O", 0.794, 0.7587, 0.7465], ["O", 0.1587, 0.8281, 0.9643], ["O", 0.0039, 0.4225, 0.8475], ["O", 0.6241, 0.7742, 0.8993], ["O", 0.0795, 0.9826, 0.7261], ["O", 0.6557, 0.0183, 0.6815], ["O", 0.8333, 0.1779, 0.6348], ["O", 0.0999, 0.2202, 0.6887], ["O", 0.0257, 0.4929, 0.9654], ["Ba", 0.4928, 0.7371, 0.845], ["O", 0.8676, 0.6908, 0.9634], ["Ti", 0.5811, 0.2808, 0.7833], ["Ti", 0.7097, 0.8519, 0.7652], ["Ti", 0.4663, 0.6511, 0.6565], ["O", 0.4896, 0.5133, 0.6347], ["O", 0.1476, 0.58, 0.7955], ["O", 0.9995, 0.9863, 0.6354], ["Ba", 0.8272, 0.0231, 0.9204], ["Ba", 0.3345, 0.0111, 0.6799], ["O", 0.6149, 0.1644, 0.9151], ["O", 0.3675, 0.5473, 0.9198], ["O", 0.497, 0.9801, 0.9662]]}, "structure_after_r2scan": {"lattice_angstrom": [[9.228, 5.328, 0.0], [-9.228, 5.328, 0.0], [0.0, 0.0, 45.735]], "sites_fractional": [["Si", 0.9953, 0.5017, 0.6006], ["Si", 0.1622, 0.836, 0.5997], ["Si", 0.998, 0.0003, 0.5989], ["Si", 0.1645, 0.3349, 0.5993], ["Si", 0.33, 0.669, 0.5993], ["Si", 0.3286, 0.1698, 0.6007], ["Si", 0.497, 0.5008, 0.5981], ["Si", 0.6609, 0.8299, 0.5995], ["Si", 0.5015, 0.0031, 0.5999], ["Si", 0.665, 0.3292, 0.599], ["Si", 0.8318, 0.6678, 0.5971], ["Si", 0.8347, 0.1695, 0.5981], ["C", 0.1641, 0.6691, 0.5864], ["C", 0.333, 0.0031, 0.5873], ["C", 0.1636, 0.1672, 0.5855], ["C", 0.3315, 0.5024, 0.5853], ["C", 0.4975, 0.8352, 0.5859], ["C", 0.4983, 0.3333, 0.5864], ["C", 0.6644, 0.6665, 0.5849], ["C", 0.8299, 0.9989, 0.5865], ["C", 0.6664, 0.1658, 0.5847], ["C", 0.8288, 0.4991, 0.5854], ["C", 0.9979, 0.8346, 0.5844], ["C", 0.9993, 0.3361, 0.5856], ["Si", 0.1662, 0.667, 0.5447], ["Si", 0.3334, 0.0005, 0.5449], ["Si", 0.1661, 0.1665, 0.5443], ["Si", 0.3328, 0.5004, 0.5442], ["Si", 0.4994, 0.8338, 0.5444], ["Si", 0.4997, 0.3332, 0.5445], ["Si", 0.6661, 0.6665, 0.5438], ["Si", 0.8326, 0.9996, 0.5444], ["Si", 0.6665, 0.1663, 0.5439], ["Si", 0.8324, 0.4994, 0.5442], ["Si", 1.0, 0.8336, 0.5437], ["Si", 0.0, 0.334, 0.5444], ["C", 0.1667, 0.5, 0.5305], ["C", 0.3333, 0.8333, 0.5305], ["C", 0.1667, 1.0, 0.5305], ["C", 0.3333, 0.3333, 0.5305], ["C", 0.5, 0.6667, 0.5305], ["C", 0.5, 0.1667, 0.5305], ["C", 0.6667, 0.5, 0.5305], ["C", 0.8333, 0.8333, 0.5305], ["C", 0.6667, 1.0, 0.5305], ["C", 0.8333, 0.3333, 0.5305], ["C", 0.0, 0.6667, 0.5305], ["C", 0.0, 0.1667, 0.5305], ["Si", 0.1667, 0.5, 0.4891], ["Si", 0.3333, 0.8333, 0.4891], ["Si", 0.1667, 1.0, 0.4891], ["Si", 0.3333, 0.3333, 0.4891], ["Si", 0.5, 0.6667, 0.4891], ["Si", 0.5, 0.1667, 0.4891], ["Si", 0.6667, 0.5, 0.4891], ["Si", 0.8333, 0.8333, 0.4891], ["Si", 0.6667, 1.0, 0.4891], ["Si", 0.8333, 0.3333, 0.4891], ["Si", 0.0, 0.6667, 0.4891], ["Si", 0.0, 0.1667, 0.4891], ["C", 0.1667, 0.6667, 0.4753], ["C", 0.3333, 0.0, 0.4753], ["C", 0.1667, 0.1667, 0.4753], ["C", 0.3333, 0.5, 0.4753], ["C", 0.5, 0.8333, 0.4753], ["C", 0.5, 0.3333, 0.4753], ["C", 0.6667, 0.6667, 0.4753], ["C", 0.8333, 0.0, 0.4753], ["C", 0.6667, 0.1667, 0.4753], ["C", 0.8333, 0.5, 0.4753], ["C", 0.0, 0.8333, 0.4753], ["C", 0.0, 0.3333, 0.4753], ["Si", 0.1667, 0.6667, 0.434], ["Si", 0.3333, 0.0, 0.434], ["Si", 0.1667, 0.1667, 0.434], ["Si", 0.3333, 0.5, 0.434], ["Si", 0.5, 0.8333, 0.434], ["Si", 0.5, 0.3333, 0.434], ["Si", 0.6667, 0.6667, 0.434], ["Si", 0.8333, 0.0, 0.434], ["Si", 0.6667, 0.1667, 0.434], ["Si", 0.8333, 0.5, 0.434], ["Si", 0.0, 0.8333, 0.434], ["Si", 0.0, 0.3333, 0.434], ["C", 1.0, 0.5, 0.4204], ["C", 0.1667, 0.8333, 0.4204], ["C", 0.0, 0.0, 0.4204], ["C", 0.1667, 0.3333, 0.4204], ["C", 0.3333, 0.6667, 0.4204], ["C", 0.3333, 0.1667, 0.4204], ["C", 0.5, 0.5, 0.4204], ["C", 0.6667, 0.8333, 0.4204], ["C", 0.5, 1.0, 0.4204], ["C", 0.6667, 0.3333, 0.4204], ["C", 0.8333, 0.6667, 0.4204], ["C", 0.8333, 0.1667, 0.4204], ["Si", 1.0, 0.5, 0.379], ["Si", 0.1667, 0.8333, 0.379], ["Si", 0.0, 0.0, 0.379], ["Si", 0.1667, 0.3333, 0.379], ["Si", 0.3333, 0.6667, 0.379], ["Si", 0.3333, 0.1667, 0.379], ["Si", 0.5, 0.5, 0.379], ["Si", 0.6667, 0.8333, 0.379], ["Si", 0.5, 1.0, 0.379], ["Si", 0.6667, 0.3333, 0.379], ["Si", 0.8333, 0.6667, 0.379], ["Si", 0.8333, 0.1667, 0.379], ["C", 0.1667, 0.6667, 0.3652], ["C", 0.3333, 0.0, 0.3652], ["C", 0.1667, 0.1667, 0.3652], ["C", 0.3333, 0.5, 0.3652], ["C", 0.5, 0.8333, 0.3652], ["C", 0.5, 0.3333, 0.3652], ["C", 0.6667, 0.6667, 0.3652], ["C", 0.8333, 0.0, 0.3652], ["C", 0.6667, 0.1667, 0.3652], ["C", 0.8333, 0.5, 0.3652], ["C", 0.0, 0.8333, 0.3652], ["C", 0.0, 0.3333, 0.3652], ["H", 0.1667, 0.6667, 0.3418], ["H", 0.3333, 0.0, 0.3418], ["H", 0.1667, 0.1667, 0.3418], ["H", 0.3333, 0.5, 0.3418], ["H", 0.5, 0.8333, 0.3418], ["H", 0.5, 0.3333, 0.3418], ["H", 0.6667, 0.6667, 0.3418], ["H", 0.8333, 0.0, 0.3418], ["H", 0.6667, 0.1667, 0.3418], ["H", 0.8333, 0.5, 0.3418], ["H", 0.0, 0.8333, 0.3418], ["H", 0.0, 0.3333, 0.3418], ["Si", 0.0045, 0.496, 0.0005], ["Si", 0.1656, 0.8296, 0.0008], ["Si", 0.0022, 0.9991, 0.9995], ["Si", 0.1691, 0.332, 0.9987], ["Si", 0.3318, 0.6648, 0.0008], ["Si", 0.337, 0.1631, 0.999], ["Si", 0.5012, 0.4985, 0.9996], ["Si", 0.6635, 0.8248, 0.9971], ["Si", 0.4963, 0.9933, 0.0024], ["Si", 0.6672, 0.336, 0.0015], ["Si", 0.839, 0.6687, 0.999], ["Si", 0.8354, 0.1643, 0.0009], ["C", 0.1665, 0.6647, 0.0145], ["C", 0.3323, 0.9956, 0.0144], ["C", 0.1688, 0.1656, 0.0125], ["C", 0.3339, 0.4987, 0.0135], ["C", 0.5014, 0.8293, 0.0135], ["C", 0.5004, 0.3325, 0.0139], ["C", 0.6694, 0.665, 0.0128], ["C", 0.8317, 0.995, 0.012], ["C", 0.6666, 0.1652, 0.0137], ["C", 0.8372, 0.5003, 0.0131], ["C", 0.0018, 0.8342, 0.0141], ["C", 0.0012, 0.3287, 0.014], ["Si", 0.1665, 0.6664, 0.0553], ["Si", 0.3326, 0.999, 0.0553], ["Si", 0.167, 0.1666, 0.0543], ["Si", 0.3332, 0.4995, 0.0547], ["Si", 0.5003, 0.8319, 0.055], ["Si", 0.4998, 0.3334, 0.055], ["Si", 0.6673, 0.6667, 0.0544], ["Si", 0.8328, 0.9984, 0.0544], ["Si", 0.6666, 0.1666, 0.0553], ["Si", 0.8341, 0.5005, 0.0548], ["Si", 0.0002, 0.8337, 0.055], ["Si", 0.0005, 0.3323, 0.055], ["C", 0.1667, 0.5, 0.0687], ["C", 0.3333, 0.8333, 0.0687], ["C", 0.1667, 1.0, 0.0687], ["C", 0.3333, 0.3333, 0.0687], ["C", 0.5, 0.6667, 0.0687], ["C", 0.5, 0.1667, 0.0687], ["C", 0.6667, 0.5, 0.0687], ["C", 0.8333, 0.8333, 0.0687], ["C", 0.6667, 1.0, 0.0687], ["C", 0.8333, 0.3333, 0.0687], ["C", 0.0, 0.6667, 0.0687], ["C", 0.0, 0.1667, 0.0687], ["Si", 0.1667, 0.5, 0.1101], ["Si", 0.3333, 0.8333, 0.1101], ["Si", 0.1667, 1.0, 0.1101], ["Si", 0.3333, 0.3333, 0.1101], ["Si", 0.5, 0.6667, 0.1101], ["Si", 0.5, 0.1667, 0.1101], ["Si", 0.6667, 0.5, 0.1101], ["Si", 0.8333, 0.8333, 0.1101], ["Si", 0.6667, 1.0, 0.1101], ["Si", 0.8333, 0.3333, 0.1101], ["Si", 0.0, 0.6667, 0.1101], ["Si", 0.0, 0.1667, 0.1101], ["C", 0.1667, 0.6667, 0.1239], ["C", 0.3333, 0.0, 0.1239], ["C", 0.1667, 0.1667, 0.1239], ["C", 0.3333, 0.5, 0.1239], ["C", 0.5, 0.8333, 0.1239], ["C", 0.5, 0.3333, 0.1239], ["C", 0.6667, 0.6667, 0.1239], ["C", 0.8333, 0.0, 0.1239], ["C", 0.6667, 0.1667, 0.1239], ["C", 0.8333, 0.5, 0.1239], ["C", 0.0, 0.8333, 0.1239], ["C", 0.0, 0.3333, 0.1239], ["Si", 0.1667, 0.6667, 0.1652], ["Si", 0.3333, 0.0, 0.1652], ["Si", 0.1667, 0.1667, 0.1652], ["Si", 0.3333, 0.5, 0.1652], ["Si", 0.5, 0.8333, 0.1652], ["Si", 0.5, 0.3333, 0.1652], ["Si", 0.6667, 0.6667, 0.1652], ["Si", 0.8333, 0.0, 0.1652], ["Si", 0.6667, 0.1667, 0.1652], ["Si", 0.8333, 0.5, 0.1652], ["Si", 0.0, 0.8333, 0.1652], ["Si", 0.0, 0.3333, 0.1652], ["C", 1.0, 0.5, 0.1788], ["C", 0.1667, 0.8333, 0.1788], ["C", 0.0, 0.0, 0.1788], ["C", 0.1667, 0.3333, 0.1788], ["C", 0.3333, 0.6667, 0.1788], ["C", 0.3333, 0.1667, 0.1788], ["C", 0.5, 0.5, 0.1788], ["C", 0.6667, 0.8333, 0.1788], ["C", 0.5, 1.0, 0.1788], ["C", 0.6667, 0.3333, 0.1788], ["C", 0.8333, 0.6667, 0.1788], ["C", 0.8333, 0.1667, 0.1788], ["Si", 1.0, 0.5, 0.2202], ["Si", 0.1667, 0.8333, 0.2202], ["Si", 0.0, 0.0, 0.2202], ["Si", 0.1667, 0.3333, 0.2202], ["Si", 0.3333, 0.6667, 0.2202], ["Si", 0.3333, 0.1667, 0.2202], ["Si", 0.5, 0.5, 0.2202], ["Si", 0.6667, 0.8333, 0.2202], ["Si", 0.5, 1.0, 0.2202], ["Si", 0.6667, 0.3333, 0.2202], ["Si", 0.8333, 0.6667, 0.2202], ["Si", 0.8333, 0.1667, 0.2202], ["C", 0.1667, 0.6667, 0.234], ["C", 0.3333, 0.0, 0.234], ["C", 0.1667, 0.1667, 0.234], ["C", 0.3333, 0.5, 0.234], ["C", 0.5, 0.8333, 0.234], ["C", 0.5, 0.3333, 0.234], ["C", 0.6667, 0.6667, 0.234], ["C", 0.8333, 0.0, 0.234], ["C", 0.6667, 0.1667, 0.234], ["C", 0.8333, 0.5, 0.234], ["C", 0.0, 0.8333, 0.234], ["C", 0.0, 0.3333, 0.234], ["H", 0.1667, 0.6667, 0.2574], ["H", 0.3333, 0.0, 0.2574], ["H", 0.1667, 0.1667, 0.2574], ["H", 0.3333, 0.5, 0.2574], ["H", 0.5, 0.8333, 0.2574], ["H", 0.5, 0.3333, 0.2574], ["H", 0.6667, 0.6667, 0.2574], ["H", 0.8333, 0.0, 0.2574], ["H", 0.6667, 0.1667, 0.2574], ["H", 0.8333, 0.5, 0.2574], ["H", 0.0, 0.8333, 0.2574], ["H", 0.0, 0.3333, 0.2574], ["O", 0.7312, 0.284, 0.6918], ["Ti", 0.7362, 0.6444, 0.882], ["Ba", 0.3282, 0.2747, 0.9225], ["O", 0.6722, 0.3312, 0.9649], ["O", 0.4102, 0.2928, 0.69], ["O", 0.636, 0.8004, 0.6348], ["Ti", 0.8128, 0.9462, 0.8302], ["O", 0.166, 0.2428, 0.7519], ["O", 0.0697, 0.2787, 0.8989], ["Ti", 0.1914, 0.5129, 0.9413], ["O", 0.4768, 0.0329, 0.7868], ["O", 0.838, 0.6809, 0.6336], ["O", 0.6638, 0.3041, 0.6348], ["O", 0.8246, 0.5495, 0.8698], ["Ti", 0.4218, 0.3371, 0.8407], ["O", 0.0761, 0.7373, 0.7495], ["O", 0.9881, 0.1, 0.8483], ["Ti", 0.7228, 0.895, 0.7028], ["Ti", 0.1212, 0.5935, 0.7539], ["O", 0.3384, 0.493, 0.679], ["Ba", 0.083, 0.466, 0.6776], ["O", 0.7404, 0.3248, 0.8058], ["Ba", 0.692, 0.2444, 0.86], ["O", 0.2521, 0.6059, 0.7306], ["O", 0.8712, 0.031, 0.7324], ["O", 0.2437, 0.7225, 0.8512], ["O", 0.9561, 0.4183, 0.7426], ["O", 0.9087, 0.0052, 0.7925], ["Ba", 0.4167, 0.4847, 0.732], ["Ti", 0.2876, 0.3061, 0.6641], ["O", 0.6278, 0.3776, 0.7528], ["O", 0.6208, 0.5239, 0.9121], ["O", 0.0565, 0.7689, 0.6865], ["O", 0.397, 0.9736, 0.7306], ["O", 0.6903, 0.996, 0.8437], ["O", 0.268, 0.3715, 0.8463], ["O", 0.689, 0.1777, 0.7516], ["O", 0.3222, 0.6682, 0.9648], ["O", 0.1707, 0.3377, 0.6345], ["O", 0.172, 0.9642, 0.9153], ["Ba", 0.9637, 0.265, 0.7862], ["Ba", 0.8655, 0.5035, 0.926], ["O", 0.3492, 0.1553, 0.9646], ["Ti", 0.0303, 0.8602, 0.9418], ["O", 0.6563, 0.7837, 0.7996], ["Ba", 0.3448, 0.8583, 0.9224], ["Ti", 0.9753, 0.8305, 0.6549], ["O", 0.1451, 0.8468, 0.6352], ["O", 0.0005, 0.9921, 0.9626], ["O", 0.8364, 0.5559, 0.7168], ["O", 0.0272, 0.709, 0.8181], ["Ti", 0.0674, 0.1213, 0.7232], ["O", 0.4154, 0.2086, 0.8653], ["Ti", 0.5541, 0.6373, 0.9324], ["Ba", 0.2098, 0.988, 0.7761], ["O", 0.5034, 0.5022, 0.9642], ["Ti", 0.7699, 0.3661, 0.7289], ["O", 0.821, 0.1603, 0.9642], ["Ba", 0.09, 0.8892, 0.8637], ["Ba", 0.7624, 0.5955, 0.8046], ["O", 0.8668, 0.8406, 0.6897], ["Ti", 0.6894, 0.1584, 0.6566], ["Ti", 0.5354, 0.9895, 0.7518], ["Ba", 0.6753, 0.4861, 0.6711], ["O", 0.6501, 0.8076, 0.9609], ["O", 0.4522, 0.2799, 0.8034], ["O", 0.9007, 0.7762, 0.9082], ["O", 0.172, 0.3423, 0.9628], ["O", 0.5211, 0.019, 0.6365], ["O", 0.6104, 0.8637, 0.7422], ["O", 0.8106, 0.7959, 0.8497], ["Ti", 0.1018, 0.5999, 0.829], ["O", 0.1374, 0.594, 0.9143], ["O", 0.9826, 0.5039, 0.6351], ["Ti", 0.082, 0.2913, 0.8611], ["O", 0.3214, 0.1822, 0.6364], ["O", 0.5713, 0.5157, 0.8491], ["O", 0.5781, 0.7123, 0.6922], ["O", 0.3376, 0.6738, 0.6359], ["Ti", 0.9627, 0.7623, 0.7202], ["Ti", 0.6557, 0.1604, 0.9524], ["O", 0.8167, 0.755, 0.7519], ["O", 0.157, 0.8246, 0.9646], ["O", 0.0045, 0.3971, 0.8435], ["O", 0.6326, 0.762, 0.8991], ["O", 0.1071, 0.9752, 0.7264], ["O", 0.6819, 0.013, 0.6839], ["O", 0.8331, 0.174, 0.6348], ["O", 0.1203, 0.21, 0.6876], ["O", 0.0252, 0.4907, 0.9654], ["Ba", 0.4736, 0.7011, 0.8516], ["O", 0.8629, 0.685, 0.9636], ["Ti", 0.5884, 0.2438, 0.7832], ["Ti", 0.7644, 0.8745, 0.7671], ["Ti", 0.4778, 0.654, 0.6558], ["O", 0.4912, 0.5052, 0.6347], ["O", 0.1598, 0.5621, 0.7923], ["O", 0.9932, 0.9866, 0.635], ["Ba", 0.8371, 0.0116, 0.9178], ["Ba", 0.3267, 0.0063, 0.679], ["O", 0.6585, 0.145, 0.9143], ["O", 0.3691, 0.553, 0.9189], ["O", 0.5023, 0.9934, 0.966]]}, "definitions": "The barrier for holes is the channel's valence edge less the insulator's, and that for electrons is the insulator's conduction edge less the channel's. By our own rule, the glass's valence edge passes over one filled level for every 20 anions, which in oxides usually puts it 0.2 to 0.7 eV under the highest, and with nitrogen can put it further. Its conduction edge passes over up to as many empty levels that are spread over fewer than ten atoms.", "run_times": ["r²SCAN and HSE06 on the channel's crystal (8 atoms): 8 s on 16 vCPUs (Intel Xeon).", "melt, quench and vibrations of the glass with PET-MAD, 6 runs (99 atoms): 2,505 to 2,643 s each on 4 vCPUs (AMD EPYC).", "r²SCAN relaxation of the glass in the DFT code, 6 runs (99 atoms): 275 to 1,051 s each on 16 vCPUs (Intel Xeon).", "levels of the glass in the DFT code, once with HSE06 and twice with dielectric-dependent PBE0, 6 runs (99 atoms): 404 to 877 s each on 16 vCPUs (Intel Xeon).", "melt and quench of the insulator on the channel with PET-MAD, 10 runs (271 atoms): 1,144 to 1,421 s each on 16 vCPUs (AMD EPYC).", "r²SCAN relaxation of the stack in the DFT code, 10 runs (367 atoms): 264 to 917 s each on 16 vCPUs (Intel Xeon)."]}